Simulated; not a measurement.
{"formula": "Ba2SrWO6", "space_group": "C2/m", "property": "point defect", "of": {"defect": "Sr on Ba's site"}, "method": {"name": "HSE06 supercell at one k-point, with the atoms held where r²SCAN left them after a search in PBEsol, and corrected for its size", "program": "VASP 6.6.1, with our DFT code for the band gap and the permittivities, and pydefect 0.10.1 for the correction"}, "notes": ["Charges from +2 to −2 were calculated, in a supercell of 60 atoms whose images lie 10.4 Å apart. There, at one mean-value k-point, away from Γ, VASP relaxed 17 defect structures with PBEsol, and then, with r²SCAN, the best at each charge that the defect held. A relaxation stops, often at its first step in the second functional, once it is predicted to gain under 4 meV more in the first or 8 meV in the second, and that gain is counted. One that runs out of steps may have up to 50 meV left. The size correction (after Kumagai and Oba) uses a static permittivity of 19 to 31 by axis.", "An electron that might trap itself beside it wasn't sought. This Sr has no valence electron left to give once the defect's charge is 0, so at +2 the further holes are on the host's atoms. Only the nearest neighbours are listed, so longer bonds may be left out.", "In such a compound of W, HSE06's gap may be too wide as well as too narrow, and the levels' depths err with it.", "The remaining notes are on the crystal's structure and ground state.", "In a wide-gap oxide of Ti, V, Nb, Ta, Mo or W, the gap in r²SCAN is typically 0 to 15% below the measured edge of absorption, by our tests."], "caution": "Some of these results are doubtful; see the notes after them.", "values": {"host_band_gap_eV": 4.3, "stable_charges": null, "transition_levels": [{"charges": "+2/0", "above_valence_band_eV": null, "below_conduction_band_eV": null}]}, "structure": {"cell": {"a": 10.444, "b": 6.036, "c": 6.138, "beta": 125.03}, "sites": [["Ba", "4i", 0.2477, 0, 0.7409], ["Sr", "2a", 0, 0, 0], ["W", "2d", 0, 0.5, 0.5], ["O", "4i", 0.2815, 0, 0.2089], ["O", "8j", 0.0404, 0.2749, 0.3233]], "relaxed_in": "r²SCAN", "starting_structure": "a calculated one from the Materials Project"}, "ground_state": {"method": "r²SCAN", "program": "our DFT code", "energy_above_hull_meV_per_atom": 0, "magnetic_order": "none"}, "notes_on_the_results": {"notes": ["VASP then ran HSE06 on four of the defect's structures and on the perfect cell, with the atoms held. Those are the states that were stable in r²SCAN or might become so, and the hybrid hasn't tested any other charge. The valence-band top is the perfect cell's highest level, moved by r²SCAN's step from its k-point to the true top, and the gap of 4.3 eV is HSE06's by our DFT code. These values leave out spin–orbit coupling, which narrows the ground state's gap by 0.02 eV.", "The study in r²SCAN has these doubts. A hole traps itself beside it by 0.94 eV, and in the perfect crystal by 0.81 eV, so the defect hardly binds it, and the energy and levels at a charge of +1 aren't counted. Whether a charge more positive than 0 is stable isn't known, since that turns on an energy that this method can't give. The hybrid ran only on its structures, so a level beside a charge of +1 isn't settled here either.", "As the Fermi level rises through the gap, the defect's charge seems to go from +2 to 0. (+2/0) isn't settled, and came out 0.98 eV above the valence-band top and 3.32 eV below the conduction-band bottom. It takes more than one electron at once (negative U), and there the charge +1 lies 0.23 eV higher. No negative state was found to be stable in the gap.", "Counting from the valence-band top, the study from r²SCAN's energies, in the same gap, has (+2/+1) at 0.81 eV; (+1/0) at 0.94 eV. That study's energy at a charge of +1 isn't plain r²SCAN's, whose self-interaction tends to spread a carrier. The trapped hole's energy is taken from its orbital, as calculated in the same structure without that carrier. Not all of that study's levels are settled.", "At a charge of 0, it has 9 O at 2.59 to 3.36 Å, where Ba had 9 O at 2.69 to 3.26 Å. At a charge of +2, it has 9 O at 2.53 to 3.45 Å, where Ba had 9 O at 2.69 to 3.26 Å (of which 2 O are now 3.28 Å away), and lies 0.4 Å off the site, and one O atom has moved 0.9 Å towards the defect's site, and two O have formed a bond of 1.50 Å.", "With self-interaction taken out, the study in r²SCAN traps a hole 0.94 eV from the valence-band top, at a charge of +1. Methods can differ by half an eV or more on such a carrier, even on one structure."], "on_the_method": {"known_error": "This sort of defect wasn't checked systematically, but donors' levels deeper than 0.1 eV were 0.3 eV from measured ones on average, and anion vacancies' 0.5 eV."}}, "run_times": {"this_property": ["Our DFT code, r²SCAN single point (10 atoms, 4×4×4 k-mesh): 9 s on 4 vCPUs (AMD EPYC).", "Our DFT code, HSE06 single point with band energies (10 atoms, 3×3×3 k-mesh, bands at 5 k-points): 32 s on 16 vCPUs (AMD EPYC).", "Our DFT code, r²SCAN single point with band energies (10 atoms, 5×5×5 k-mesh, bands at 4 k-points): 13 s on 4 vCPUs (AMD EPYC).", "Our DFT code, r²SCAN DFPT Γ-point phonons, permittivity and Born charges with their ground state (10 atoms, 4×4×4 k-mesh, further k-points of its own for the field's response): 24 s on 16 vCPUs (AMD EPYC).", "pydefect, finite-size charge corrections, 26 runs: 2 to 3 s each on 4 vCPUs, summing to 55 s.", "Its runs, timed or not, include those on the perfect crystal, and the semilocal search for the defect's structures."]}}